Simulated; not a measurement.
{"formula": "Sr2Ni(SeO3)3", "space_group": "P-1", "property": "effective masses", "method": {"name": "r²SCAN+U without spin–orbit coupling or phonons, as the bare bands' conductivity masses, averaged over each edge's carriers at 300 K", "program": "The DFT code and BoltzTraP2 26.3.1"}, "notes": ["A carrier's mass is the harmonic mean over directions.", "The distance to the next band is the least at one k-point, among the states within 0.1 eV of the edge.", "The moments are held in their order, which a real crystal may have lost at 300 K. Another order, even of nearly the same energy, can halve or double a heavy mass.", "Values are capped at 50 mₑ. A heavier mass is only rough, and the interpolation's noise can make it far too light.", "These masses can depend strongly on the U, and with the same U two codes differed by a quarter in one of our tests. Real carriers in such a crystal may hop as small polarons, which are left out.", "The remaining notes are on the crystal's structure and ground state.", "In our tests on oxides of divalent Mn or Ni, the gap in r²SCAN with a U was mostly too narrow, by up to 1.8 eV.", "r²SCAN+U can choose the wrong magnetic order, or give one to a crystal that really has none."], "caution": "Some of these results are doubtful; see the notes after them.", "structure": {"cell": {"a": 7.305, "b": 7.622, "c": 8.732, "alpha": 103.06, "beta": 105.59, "gamma": 95.25}, "sites": [["Sr", "2i", 0.1264, 0.4826, 0.3049], ["Sr", "2i", 0.2556, 0.9148, 0.1107], ["Ni", "2i", 0.4046, 0.6648, 0.7468], ["Se", "2i", 0.1375, 0.9165, 0.7043], ["Se", "2i", 0.2666, 0.3625, 0.9117], ["Se", "2i", 0.4042, 0.2128, 0.5448], ["O", "2i", 0.0091, 0.1239, 0.1815], ["O", "2i", 0.026, 0.2949, 0.854], ["O", "2i", 0.135, 0.6979, 0.5973], ["O", "2i", 0.2697, 0.589, 0.9097], ["O", "2i", 0.328, 0.3612, 0.1139], ["O", "2i", 0.3352, 0.4229, 0.5731], ["O", "2i", 0.3573, 0.9443, 0.849], ["O", "2i", 0.3709, 0.7503, 0.3266], ["O", "2i", 0.4372, 0.187, 0.3566]], "relaxed_in": "r²SCAN+U (U = 2.4 eV on Ni)", "starting_structure": "a calculated one from the Materials Project"}, "values": {"electron_mass_mₑ": 6.4, "electron_masses_by_direction_mₑ": {"at 7° from b": 3.2, "at 21° from [111]": 6.5, "at 11° from [10−1]": "over 50"}, "electron_density_of_states_mass_mₑ": 4.9, "effective_density_of_conduction_states_at_300_K_per_cm3": 2.7e+20, "distance_to_the_next_conduction_band_of_its_spin_eV": 0.02, "hole_mass_mₑ": 16, "hole_masses_by_direction_mₑ": {"at 17° from b": 8.9, "at 14° from [111]": 22, "at 19° from [10−1]": 42}, "hole_density_of_states_mass_mₑ": 7.8, "effective_density_of_valence_states_at_300_K_per_cm3": 5.4e+20, "distance_to_the_next_valence_band_of_its_spin_eV": 0.11}, "ground_state": {"method": "r²SCAN+U", "program": "dft", "energy_above_hull_meV_per_atom": 0, "magnetic_order": "antiferromagnetic"}, "notes_on_the_results": {"notes": ["Electrons: 3.22 mₑ at 7° from b, 6.50 at 21° from [111] and 120 at 11° from [10−1], with a harmonic mean of 6.35. Their density-of-states mass, with all bands and valleys, is 4.91 mₑ. At the edge's own wavevector, the next band of its spin lies 0.07 eV higher. Among the states within 0.1 eV of the edge, that vertical distance falls to about 0.02 eV.", "The magnetic cell is twice as large as the crystal's primitive cell. That folds the bands, so the next band can be the same one, brought from another wavevector."], "on_the_method": {"known_error": "We have no test on magnets or on bands as narrow as its electrons' and holes', whose masses depend strongly on the functional and the U, and whose real carriers often hop as small polarons."}}, "run_times": {"this_property": ["r²SCAN+U single point with band energies, 6 runs (60 atoms, 60 k-points, spin-polarised): from 1.7 min (bands at 38 k-points) to 11 min (bands at 233 k-points) on 16 vCPUs, summing to 39 min.", "BoltzTraP2, band interpolation and Boltzmann transport (60 atoms, 18 bands, 231 irreducible k-points): 3 s on 4 vCPUs (AMD EPYC).", "Together these used 10 vCPU-hours."]}}